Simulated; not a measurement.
{"formula": "Ge3TeSe2", "space_group": "P3m1", "property": "point defect", "of": {"defect": "As on Ge's site", "site": ["Ge", "1b", "1/3", "2/3", 0.323]}, "method": {"name": "HSE06 supercell at one k-point, with the atoms held where r²SCAN+rVV10 left them after a search in PBEsol, and corrected for its size", "program": "VASP 6.6.1, with our DFT code for the band gap and the permittivities, and pydefect 0.10.1 for the correction"}, "notes": ["Charges from +1 to −1 were calculated, in a supercell of 54 atoms whose images lie 12.0 Å apart. There, at one mean-value k-point, away from Γ, VASP relaxed 14 defect structures with PBEsol, and then, with r²SCAN+rVV10, the best at each charge that the defect held. A relaxation stops, often at its first step in the second functional, once it is predicted to gain under 4 meV more in the first or 8 meV in the second, and that gain is counted. One that runs out of steps may have up to 50 meV left. The size correction (after Kumagai and Oba) uses a static permittivity of 35 to 99 by axis. Of three sites it is on the one that is lowest at a charge of +1, by 0.20 and 0.22 eV in PBEsol. Its other charges were started only there, and on another site its levels may differ.", "Only the nearest neighbours are listed, so longer bonds may be left out.", "A shallow level's depth isn't the hybrid's own, since the model takes its mass and permittivity from the study in r²SCAN.", "The remaining notes are on the crystal's structure and ground state.", "Without spin–orbit coupling, a narrow gap in r²SCAN+rVV10 of a compound of Sb, Te, Hg or Tl can be too wide as well as too narrow.", "With spin–orbit coupling a gap in r²SCAN+rVV10 is usually too narrow, so it needn't be nearer the real one than the gap without."], "structure": {"cell": {"a": 4.007, "c": 10.456}, "sites": [["Ge", "1a", 0, 0, 0], ["Ge", "1b", "1/3", "2/3", 0.323], ["Ge", "1c", "2/3", "1/3", 0.6801], ["Te", "1a", 0, 0, 0.4702], ["Se", "1b", "1/3", "2/3", 0.8038], ["Se", "1c", "2/3", "1/3", 0.1246]], "relaxed_in": "r²SCAN+rVV10", "starting_structure": "a calculated one from the Open Quantum Materials Database"}, "values": {"host_band_gap_eV": 0.69, "stable_charges": [1, 0], "transition_levels": [{"charges": "+1/0", "above_valence_band_eV": 0.69, "below_conduction_band_eV": 0.0, "kind": "shallow donor"}]}, "ground_state": {"method": "r²SCAN+rVV10", "program": "our DFT code", "energy_above_hull_meV_per_atom": 55, "magnetic_order": "none"}, "notes_on_the_results": {"notes": ["VASP then ran HSE06 on two of the defect's structures and on the perfect cell, with the atoms held. Those are the states that were stable in r²SCAN or might become so, and the hybrid hasn't tested any other charge. The valence-band top is the perfect cell's highest level, moved by r²SCAN's step from its k-point to the true top, and the gap of 0.7 eV is HSE06's by our DFT code. These values leave out spin–orbit coupling, which narrows the ground state's gap by 0.12 eV.", "As the Fermi level rises through the gap, the defect's charge goes from +1 to 0. (+1/0) is shallow: no deeper state of its electron was found, and a hydrogen-like model with a calculated band mass of 0.27 free-electron masses binds it by under 0.01 eV. No negative state was found to be stable in the gap (though the crossing (+1/−1) lies only 0.04 eV inside the conduction band).", "Counting from the valence-band top, the study from r²SCAN+rVV10's energies, in the same gap, has (+1/−1) at 0.65 eV.", "At a charge of +1, it has 3 Te at 2.66 to 2.69 Å and 3 Se at 3.24 to 3.30 Å, where Ge had 3 Te at 2.78 Å and 3 Se at 3.11 Å."], "on_the_method": {"known_error": "Twenty donors' levels were 0.13 eV from measured ones on average, but the eight deeper than 0.1 eV were 0.3 off and the worst 1.2."}}, "run_times": {"this_property": ["Our DFT code, r²SCAN single point, 2 runs (6 atoms): 5 s (72 k-points) and 8 s (243 k-points) on 4 vCPUs.", "Our DFT code, r²SCAN single point with band energies (6 atoms, 192 k-points, bands at 124 k-points): 11 s on 16 vCPUs (Intel Xeon).", "Our DFT code, r²SCAN single point with band energies, 2 runs (6 atoms, 192 k-points): 6 s (bands at 15 k-points) and 14 s (bands at 39 k-points) on 4 vCPUs.", "Our DFT code, HSE06 single point with band energies, 2 runs (6 atoms, 144 k-points): 58 s (bands at 1 k-point) and 1.9 min (bands at 5 k-points) on 16 vCPUs.", "Our DFT code, r²SCAN single point with band energies (6 atoms, 144 k-points, bands at 4 k-points): 9 s on 4 vCPUs (Intel Xeon Platinum 8488C).", "Our DFT code, r²SCAN DFPT Γ-point phonons, permittivity and Born charges with their ground state (6 atoms, 243 k-points, 1,125-point k-mesh for the density and further k-points of its own for the field's response): 12 min on 4 vCPUs (Intel Xeon Platinum 8488C).", "pydefect, finite-size charge corrections, 15 runs: 2 to 3 s each on 4 vCPUs, summing to 39 s.", "Its runs, timed or not, include those on the perfect crystal, and the semilocal search for the defect's structures."]}}